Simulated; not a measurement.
{"formula": "YPd7Sn2", "space_group": "I4/mmm", "property": "Bader charges", "method": {"name": "r²SCAN, with Bader's analysis of the density", "program": "our DFT code", "known_error": "In our tests on over 100 crystals, our DFT code's and VASP's mean charges of an element differed by 0.01 e in the median, and by about 0.3 e at most, in perchlorates, where our DFT code's match a calculation with all the electrons."}, "notes": ["Sites are numbered by element in the order of the structure's list, and are given only where an element's atoms differ by 0.05 e or more.", "A Bader charge is not an oxidation state: in a salt it's usually smaller, and in an alloy it also counts how the atoms share the space.", "Our own script averages the atoms' charges, and gives any maximum of the density on a bond between two like atoms of a non-metal or metalloid to those atoms.", "Electrons between the atoms, as in an electride, count as an atom's unless the density has a maximum there.", "The values leave out spin–orbit coupling."], "values": {"mean_charges_e": {"Y": 1.75, "Pd": -0.47, "Sn": 0.76}, "charges_of_unlike_sites_e": {"Pd1": -0.57, "Pd2": -0.37, "Pd3": -0.49}, "mean_basin_volumes_Å3": {"Y": 13.2, "Pd": 19.4, "Sn": 17.3}}, "structure": {"cell": {"a": 4.096, "c": 21.932}, "sites": [["Y", "2a", 0, 0, 0], ["Pd", "2b", 0, 0, 0.5], ["Pd", "4d", 0, 0.5, 0.25], ["Pd", "8g", 0, 0.5, 0.0941], ["Sn", "4e", 0, 0, 0.3286]], "relaxed_in": "r²SCAN", "starting_structure": "a calculated one from the Alexandria database"}, "ground_state": {"method": "r²SCAN", "program": "our DFT code", "energy_above_hull_meV_per_atom": 68, "magnetic_order": "none"}, "run_times": {"this_property": ["Our DFT code, r²SCAN single point with Bader charges (10 atoms, 576 k-points): 43 s on 4 vCPUs (Intel Xeon)."]}}